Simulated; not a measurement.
{"formula": "Ba3CuAg", "space_group": "C2/m", "property": "Bader charges", "method": {"name": "r²SCAN+rVV10, with Bader's analysis of the density", "program": "our DFT code", "known_error": "In our tests on over 100 crystals, our DFT code's and VASP's mean charges of an element differed by 0.01 e in the median, and by about 0.3 e at most, in perchlorates, where our DFT code's match a calculation with all the electrons."}, "notes": ["Sites are numbered by element in the order of the structure's list, and are given only where an element's atoms differ by 0.05 e or more.", "A Bader charge is not an oxidation state: in a salt it's usually smaller, and in an alloy it also counts how the atoms share the space.", "Our own script averages the atoms' charges, and gives any maximum of the density on a bond between two like atoms of a non-metal or metalloid to those atoms.", "Electrons between the atoms, as in an electride, count as an atom's unless the density has a maximum there.", "The remaining notes are on the crystal's structure and ground state.", "r²SCAN+rVV10 can give a metal moments that are too large, or that the real one lacks, and can choose the wrong order."], "caution": "The crystal's structure or ground state is in some doubt; see the notes after the results.", "structure": {"cell": {"a": 19.041, "b": 4.4, "c": 9.966, "beta": 101.28}, "sites": [["Ba", "4i", 0.0602, 0, 0.3411], ["Ba", "4i", 0.2224, 0, 0.7015], ["Ba", "4i", 0.3974, 0, 0.0435], ["Cu", "4i", 0.2322, 0, 0.0332], ["Ag", "4i", 0.4287, 0, 0.3978]], "relaxed_in": "r²SCAN+rVV10", "starting_structure": "a calculated one from the Alexandria database"}, "values": {"mean_charges_e": {"Ba": 0.78, "Cu": -0.98, "Ag": -1.33}, "charges_of_unlike_sites_e": {"Ba1": 0.78, "Ba2": 0.91, "Ba3": 0.65}, "mean_basin_volumes_Å3": {"Ba": 43.1, "Cu": 30.4, "Ag": 43.9}, "electrons_outside_the_atoms_per_formula_unit": 0.04}, "ground_state": {"method": "r²SCAN+rVV10", "program": "our DFT code", "energy_above_hull_meV_per_atom": 30, "magnetic_order": "ferromagnetic", "kind_of_order_is_decided_in_this_method": false}, "notes_on_the_results": {"notes": ["The density has maxima away from the nuclei, whose 0.04 electrons per formula unit belong to no atom.", "The remaining notes are on the crystal's structure and ground state.", "The magnetic order is undecided, since no order with opposed spins was tried."]}, "run_times": {"this_property": ["Our DFT code, r²SCAN+rVV10 single point with Bader charges (10 atoms, 240 k-points, spin-polarised): 12 min on 16 vCPUs (AMD EPYC)."]}}